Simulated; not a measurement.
{"series": "Ions by the loss of F from YFₙ, in the gas", "what_changes": "the number of F ligands, n", "about": "These values are gathered from the members' own records, and the series may have further members that aren't given here. A pair of members is compared in the methods that have both. The methods disagree on it if two put it in opposite orders, each by more than any stated margin, and it's otherwise too close to tell if one is within that margin. Signs are counted likewise. A percentage is null where the mean size is within the margin. Agreement between methods doesn't show that they're right.", "quantities": [{"quantity": "the threshold at 0 K of dissociative attachment, with the electron on what is lost, in eV", "methods_and_checks": ["A threshold is the least energy that an electron has to bring for the parts at rest, with no barrier or resonance calculated, and a negative one means that the step gives out energy. Single points in PySCF, in a triple-zeta basis with diffuse functions (quadruple zeta for CCSD(T)), on ωB97X-D3(BJ) structures, with a shared spin–orbit shift and, unless the value is vertical, zero-point energy. A member may never have been made. Each ion has the lowest form that any start reached. Other isomers weren't searched for, and may lie lower. Thresholds of attachment aren't checked against measurements."], "members": [{"member": "e⁻ + YF → Y + F⁻", "note": "One determinant may give only part of the spin–orbit lowering of the free Y, so thresholds that produce it may be too high.", "ωB97M-V": 3.53, "PBE0-D3(BJ)": 3.47, "r²SCAN-D4": 3.34, "B2GP-PLYP-D3(BJ)": 3.57, "CCSD(T)": 3.66}, {"member": "e⁻ + YF2 → YF + F⁻", "ωB97M-V": 2.87, "PBE0-D3(BJ)": 3.15, "r²SCAN-D4": 3.45, "B2GP-PLYP-D3(BJ)": 2.91, "CCSD(T)": 2.84}, {"member": "e⁻ + YF3 → YF2 + F⁻", "ωB97M-V": 3.38, "PBE0-D3(BJ)": 3.29, "r²SCAN-D4": 3.35, "B2GP-PLYP-D3(BJ)": 3.28, "CCSD(T)": 3.36}], "agreement": {"margin": 0.05, "all methods": {"on_each_member's_sign": {"agree": 3, "disagree": 0}, "on_each_pair's_order": {"agree": 0, "disagree": 2, "too_close_to_tell": 1}}, "PBE0-D3(BJ) against ωB97M-V": {"on_each_member's_sign": {"agree": 3, "disagree": 0}, "on_each_pair's_order": {"agree": 3, "disagree": 0}, "mean_difference": 0.0433, "mean_absolute_difference_as_percent_of_the_mean_size": 4.4, "mean_absolute_difference_in_changes_between_members_as_percent_of_their_mean_size": 56.1}, "r²SCAN-D4 against ωB97M-V": {"on_each_member's_sign": {"agree": 3, "disagree": 0}, "on_each_pair's_order": {"agree": 0, "disagree": 2, "too_close_to_tell": 1}, "mean_difference": 0.12, "mean_absolute_difference_as_percent_of_the_mean_size": 8.2, "mean_absolute_difference_in_changes_between_members_as_percent_of_their_mean_size": 116.7}, "B2GP-PLYP-D3(BJ) against ωB97M-V": {"on_each_member's_sign": {"agree": 3, "disagree": 0}, "on_each_pair's_order": {"agree": 3, "disagree": 0}, "mean_difference": -0.00667, "mean_absolute_difference_as_percent_of_the_mean_size": 1.8, "mean_absolute_difference_in_changes_between_members_as_percent_of_their_mean_size": 21.2}, "CCSD(T) against ωB97M-V": {"on_each_member's_sign": {"agree": 3, "disagree": 0}, "on_each_pair's_order": {"agree": 3, "disagree": 0}, "mean_difference": 0.0267, "mean_absolute_difference_as_percent_of_the_mean_size": 1.8, "mean_absolute_difference_in_changes_between_members_as_percent_of_their_mean_size": 24.2}}}, {"quantity": "the threshold at 0 K of dissociative ionisation, in eV", "methods_and_checks": ["A threshold is the least energy that an electron has to bring for the parts at rest, with no barrier or resonance calculated, and a negative one means that the step gives out energy. Single points in PySCF, in a triple-zeta basis with diffuse functions (quadruple zeta for CCSD(T)), on ωB97X-D3(BJ) structures, with a shared spin–orbit shift and, unless the value is vertical, zero-point energy. A member may never have been made. Each ion has the lowest form that any start reached. Other isomers weren't searched for, and may lie lower. The check that follows covers only the members that are marked as within it. On 16 measured thresholds of dissociative ionisation (of halomethanes, three hydrides and three carbonyls), ωB97M-V is off by a mean of 0.25 eV (2.1%), which passes the limit of 3% that was set beforehand, as do its trends."], "members": [{"member": "e⁻ + YF → Y⁺ + F + 2 e⁻", "note": "The methods disagree on the spin of Y⁺: the triplet is lower in PBE0-D3(BJ) and r²SCAN-D4, by up to 0.10 eV. The relaxed Y⁺ is taken as the singlet in every method. In ωB97M-V, Y⁺ is a mixture of spins (⟨S²⟩ is 0.51, against 0.00 for a pure singlet), and no energy is corrected for that.", "ωB97M-V": 13.03, "PBE0-D3(BJ)": 12.94, "r²SCAN-D4": 12.79, "B2GP-PLYP-D3(BJ)": 13.05, "CCSD(T)": 13.11}, {"member": "e⁻ + YF2 → YF⁺ + F + 2 e⁻", "ωB97M-V": 12.86, "PBE0-D3(BJ)": 12.84, "r²SCAN-D4": 12.92, "B2GP-PLYP-D3(BJ)": 12.84, "CCSD(T)": 12.88}, {"member": "e⁻ + YF3 → YF2⁺ + F + 2 e⁻", "ωB97M-V": 13.12, "PBE0-D3(BJ)": 13.0, "r²SCAN-D4": 13.05, "B2GP-PLYP-D3(BJ)": 13.15, "CCSD(T)": 13.2}], "agreement": {"margin": 0.05, "all methods": {"on_each_member's_sign": {"agree": 3, "disagree": 0}, "on_each_pair's_order": {"agree": 2, "disagree": 1}}, "PBE0-D3(BJ) against ωB97M-V": {"on_each_member's_sign": {"agree": 3, "disagree": 0}, "on_each_pair's_order": {"agree": 3, "disagree": 0}, "mean_difference": -0.0767, "mean_absolute_difference_as_percent_of_the_mean_size": 0.6, "mean_absolute_difference_in_changes_between_members_as_percent_of_their_mean_size": 38.5}, "r²SCAN-D4 against ωB97M-V": {"on_each_member's_sign": {"agree": 3, "disagree": 0}, "on_each_pair's_order": {"agree": 2, "disagree": 1}, "mean_difference": -0.0833, "mean_absolute_difference_as_percent_of_the_mean_size": 0.9, "mean_absolute_difference_in_changes_between_members_as_percent_of_their_mean_size": 115.4}, "B2GP-PLYP-D3(BJ) against ωB97M-V": {"on_each_member's_sign": {"agree": 3, "disagree": 0}, "on_each_pair's_order": {"agree": 3, "disagree": 0}, "mean_difference": 0.01, "mean_absolute_difference_as_percent_of_the_mean_size": 0.2, "mean_absolute_difference_in_changes_between_members_as_percent_of_their_mean_size": 19.2}, "CCSD(T) against ωB97M-V": {"on_each_member's_sign": {"agree": 3, "disagree": 0}, "on_each_pair's_order": {"agree": 3, "disagree": 0}, "mean_difference": 0.06, "mean_absolute_difference_as_percent_of_the_mean_size": 0.5, "mean_absolute_difference_in_changes_between_members_as_percent_of_their_mean_size": 23.1}}}, {"quantity": "the threshold at 0 K of dissociative attachment, with the electron on what remains, in eV", "methods_and_checks": ["A threshold is the least energy that an electron has to bring for the parts at rest, with no barrier or resonance calculated, and a negative one means that the step gives out energy. Single points in PySCF, in a triple-zeta basis with diffuse functions (quadruple zeta for CCSD(T)), on ωB97X-D3(BJ) structures, with a shared spin–orbit shift and, unless the value is vertical, zero-point energy. A member may never have been made. Each ion has the lowest form that any start reached. Other isomers weren't searched for, and may lie lower. Thresholds of attachment aren't checked against measurements."], "members": [{"member": "e⁻ + YF2 → YF⁻ + F", "ωB97M-V": 6.07, "PBE0-D3(BJ)": 5.92, "r²SCAN-D4": 6.02, "B2GP-PLYP-D3(BJ)": 6.15, "CCSD(T)": 5.93}, {"member": "e⁻ + YF3 → YF2⁻ + F", "ωB97M-V": 5.52, "PBE0-D3(BJ)": 5.42, "r²SCAN-D4": 5.66, "B2GP-PLYP-D3(BJ)": 5.46, "CCSD(T)": 5.35}], "agreement": {"margin": 0.05, "all methods": {"on_each_member's_sign": {"agree": 2, "disagree": 0}, "on_each_pair's_order": {"agree": 1, "disagree": 0}}, "PBE0-D3(BJ) against ωB97M-V": {"on_each_member's_sign": {"agree": 2, "disagree": 0}, "on_each_pair's_order": {"agree": 1, "disagree": 0}, "mean_difference": -0.125, "mean_absolute_difference_as_percent_of_the_mean_size": 2.2, "mean_absolute_difference_in_changes_between_members_as_percent_of_their_mean_size": 9.1}, "r²SCAN-D4 against ωB97M-V": {"on_each_member's_sign": {"agree": 2, "disagree": 0}, "on_each_pair's_order": {"agree": 1, "disagree": 0}, "mean_difference": 0.045, "mean_absolute_difference_as_percent_of_the_mean_size": 1.6, "mean_absolute_difference_in_changes_between_members_as_percent_of_their_mean_size": 34.5}, "B2GP-PLYP-D3(BJ) against ωB97M-V": {"on_each_member's_sign": {"agree": 2, "disagree": 0}, "on_each_pair's_order": {"agree": 1, "disagree": 0}, "mean_difference": 0.01, "mean_absolute_difference_as_percent_of_the_mean_size": 1.2, "mean_absolute_difference_in_changes_between_members_as_percent_of_their_mean_size": 25.5}, "CCSD(T) against ωB97M-V": {"on_each_member's_sign": {"agree": 2, "disagree": 0}, "on_each_pair's_order": {"agree": 1, "disagree": 0}, "mean_difference": -0.155, "mean_absolute_difference_as_percent_of_the_mean_size": 2.7, "mean_absolute_difference_in_changes_between_members_as_percent_of_their_mean_size": 5.5}}}]}